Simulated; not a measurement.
{"formula": "CrFeRh", "space_group": "I4mm", "property": "magnetic ground state among collinear orders", "method": {"name": "r²SCAN", "program": "dft", "known_error": "On metals of V to Ni other than oxides and halides in our tests, it told rightly whether a magnet has a net moment or is an antiferromagnet in 82 of 96, made strong magnets' net moments 14% too large on average, and gave moments to 13 of 22 that have no magnetic order. Its competing phases and elements may have used any of our builds. Put on one zero, their energies agreed within 0.13 meV per atom in nine of ten, but about one magnetic run in fifty ended in another state."}, "notes": ["The moments are spins alone, and a site's is that within a sphere whose radius is about 0.4 of its atom's shortest bond.", "r²SCAN puts the magnetic metals Cr, Fe and Co too low in energy beside many of their compounds, so one that has been made can seem unstable, most of all where that element is among its competing phases.", "Plain r²SCAN's moments in the antiferromagnetic metals that we tested were about right where the measured ones are large, but 1 to 2 μB too high where those are about 2 μB or less. Plain r²SCAN also gives moments, small or large, to many metals that have no magnetic order.", "r²SCAN's large moments on Cr made several metals' volumes over 5% too large in our tests."], "caution": "Some of these results are doubtful; see the notes after them.", "values": {"magnetic_order": "antiferromagnetic", "kind_of_order_is_decided_in_this_method": true, "net_moment_μB_per_formula_unit": 0.0, "site_moments_μB": {"Cr": [2.87, -2.87], "Fe": [3.12, -3.12], "Rh": [0.76, -0.76]}, "list_of_orders": [{"order": "the ground state's order (spins opposed in all of the Cr–Fe pairs at 2.52 Å and none at 3.01 Å)", "energy_meV_per_magnetic_atom": -339}, {"order": "Cr opposed to Fe (spins opposed in all of the Cr–Fe pairs at 2.52 Å and all at 3.01 Å)", "energy_meV_per_magnetic_atom": -194}, {"order": "spins opposed in half of the Cr–Fe pairs at 2.52 Å and all at 3.01 Å", "energy_meV_per_magnetic_atom": -123}, {"order": "spins opposed in half of the Cr–Fe pairs at 2.52 Å and none at 3.01 Å", "energy_meV_per_magnetic_atom": -88}, {"order": "parallel spins (1.8 μB on Cr)", "energy_meV_per_magnetic_atom": 0}]}, "structure": {"cell": {"a": 3.055, "c": 8.607}, "sites": [["Cr", "2a", 0, 0, 0], ["Fe", "2a", 0, 0, 0.3495], ["Rh", "2a", 0, 0, 0.6822]], "relaxed_in": "r²SCAN", "starting_structure": "a calculated one from the Alexandria database"}, "ground_state": {"method": "r²SCAN", "program": "dft", "energy_above_hull_meV_per_atom": 135}, "notes_on_the_results": {"notes": ["By their coarse meshes of k-points, the list's energies can be several meV off.", "The crystal's relaxation moved far from the starting structure.", "The crystal's relaxation began in space group Imm2 with 3 atoms in the primitive cell, and ended within 0.03 Å of the higher symmetry of space group I4mm.", "Spins are opposed in all of the Cr–Fe pairs at 2.52 Å and in none at 3.01 Å. The spins form alternating (010) layers, 1.5 Å apart.", "This is the lowest state found from 23 collinear starts. The list's distances and energies, per Cr or Fe atom, are from rougher runs with fewer k-points, on one structure close to the final one. With the two compared states relaxed and with the full k-points, this state lies 55 meV per Cr or Fe atom below the state that parallel spins led to. Some spins of a parallel start turned over by themselves, so there is no relaxed parallel state to compare with. The list leaves out further states, from +22 up.", "The ground state leaves out spin–orbit coupling, which is strong on Rh, and can change or remove the moments, and with them the order and any gap."]}}